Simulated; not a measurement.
{"property": "adsorption energy", "adsorbate": "MeSO3H", "adsorbate_name": "methanesulfonic acid", "adsorbate_formula": "CH4O3S", "surface": "bare Cu(111)", "series": ["Adsorption of MeSO3H on the close-packed faces of bare metals, changing the metal", "Adsorption of MeSO3H on the metals, nitrides and oxides that meet in selective deposition, changing the surface"], "definition": "The energy of the slab with one adsorbate, less those of the relaxed clean slab and the free adsorbate, so that a negative one means binding. It has no zero-point, thermal or spin–orbit term.", "method": "Plane-wave PAW DFT in our DFT code, with a dipole correction and Gaussian smearing of 0.2 eV, extrapolated to none. r²SCAN+rVV10 relaxed the slabs at a cutoff of 570 eV with a shifted 2×2 mesh, and their energies are single points with a shifted 4×4 mesh. rev-vdW-DF2 and vdW-DF2 each relaxed the lowest structure and its references again, with no search of its own (so a looser form may be lower in it) and with the slab scaled to its own lattice, at 510 eV (570 for vdW-DF2). VASP 6.6.1 repeated the main single points at 600 eV, from two starts of the spins and with a free moment. In at least one of VASP's single points the second start didn't finish, so the first was taken. The free adsorbate is in a box, at Γ with 0.01 eV of smearing, relaxed from a conformer that the learned potential OrbMol chose. Our DFT code's cutoffs are the middle of a smooth edge, and its single points have its search for lower electronic states. The slab's runs have no spin.", "slab": "The slab was cut from the bulk crystal, with 4 atomic layers. The lowest 2 are held at the bulk's places. Its cell has 64 Cu, and one adsorbate on one side, which is 1.14 per nm².", "search": "The learned potential PET-MAD with D3 and another learned potential proposed poses from 240 starts and 48 further moves. DFT took a few steps in 10 trials, and went on to relax 4. The search was for the whole molecule, and didn't look for its reactions, whose products may lie much lower. Starts were put in contact, so a barrier may lie between the gas and a structure here.", "known_errors": "Against 16 measured energies of NH₃ and small organic molecules on Cu, Ag, Au and Pt, r²SCAN+rVV10 failed our check. It missed them by 0.22 eV on average (31% of their mean), always binding too strongly, and changes between like cases by 0.22 eV (42%). The other methods' errors in the energies were 11% in rev-vdW-DF2, 34% in vdW-DF2 and 55% in RPBE (4 cases). Against the RPA on its own structures, on Cu, Ru, Mo and TiN, r²SCAN+rVV10 bound molecules more strongly by 0.42 eV on average (44%, in 38 cases), and atoms and radicals by 0.45 eV (12%, in 17). rev-vdW-DF2 did so by 21% and 13%. In 70 random cases, two searches that were at least as thorough as this one differed by over 0.05 eV in five (by up to 1.2 eV, or about 50%), and in a sixth only one of them found a minimum with the molecule whole. So a lower structure is missed in a few per cent or more. In 25 cases, 1.3 to 2 times the area moved the energy by 0.02 eV on average (1%), and 0.19 at most. On ten metallic faces two more held layers moved CO's and O's energies by 0.06 eV on average (2%), and by 0.13 at most.", "adsorption_energy_eV": {"r²SCAN+rVV10": -0.71, "rev-vdW-DF2": -0.52, "vdW-DF2": -0.41, "r²SCAN+rVV10 in VASP": -0.72}, "agreement": "The 3 functionals agree on the sign. They span 0.30 eV, or 42% of r²SCAN+rVV10's value.", "log10_of_the_desorption_rate_per_s": {"about": "Only an estimate, which takes the binding energy for the barrier. Its prefactor of 1e16 per second is assumed, and could be off by two or three powers of ten. Each 0.1 eV of error in the energy is about another, and r²SCAN+rVV10 mostly binds too strongly, so the true rate is probably higher, and may lie outside the range. A reaction may come first.", "150 °C": {"r²SCAN+rVV10": 8, "range_over_the_functionals": [8, 11]}, "300 °C": {"r²SCAN+rVV10": 10, "range_over_the_functionals": [10, 12]}}, "in_r²SCAN+rVV10": {"geometry": {"about": "A bond here is a distance within 0.4 Å of the sum of two covalent radii, or 0.3 Å with H.", "binding": "1 of its O is bonded to 1 Cu of the surface.", "bonds_to_the_surface": {"adsorbate O (which had bonds to 1 S) to surface Cu": {"ang": [2.13], "bond_index_ICOBI": [0.1]}}, "height_of_its_lowest_O_over_the_outermost_Cu_ang": 2.23, "its_most_changed_bonds_free_and_adsorbed_ang": {"S–O": [[1.424, 1.457], [1.607, 1.576], [1.432, 1.42]], "O–H": [[0.967, 0.995]]}, "largest_move_in_the_slab_but_for_H_ang": {"Cu": 0.11}, "shortest_distance_to_its_periodic_images_ang": 6.72}, "parts_of_the_energy_eV": {"straining_the_slab": 0.04, "straining_the_adsorbate": 0.1, "joining_the_two_in_those_shapes": -0.85}, "rVV10's_term_within_the_whole_eV": -0.32, "bader_charges_e": {"net_on_the_adsorbate's_atoms": -0.08, "at_its_closest_bonds_before_and_after": {"adsorbate O (which had bonds to 1 S)": [-1.37, -1.4], "surface Cu": [-0.03, 0.17]}}, "dipole_of_the_free_adsorbate_debye": 3.8, "work_function_clean_and_covered_eV": [4.93, 4.94], "d_band_centre_of_the_clean_site_from_the_fermi_level_eV": {"Cu": -2.6}, "other_relaxed_structures": [{"binding": "2 of its O are each bonded to 1 Cu of the surface.", "closest_bonds": ["adsorbate O (which had bonds to 1 S) to surface Cu, 2.33 Å", "adsorbate O (which had bonds to 1 S) to surface Cu, 2.34 Å"], "energy_from_the_same_zero_eV": -0.65}], "structure": {"about": "In Å, from the slab's nearest atom, with z along the outward normal.", "cell_ang": [[10.07, 0.0, 0.0], [-5.035, 8.721, 0.0], [0.0, 0.0, 27.0]], "adsorbate": ["C -1.48 1.45 3.43", "S -0.67 -0.10 3.28", "O 0.22 -0.03 2.12", "O -0.11 -0.49 4.53", "O -1.84 -1.10 2.96", "H -1.99 1.68 2.49", "H -0.72 2.20 3.64", "H -2.19 1.38 4.25", "H -2.05 -1.12 1.99"], "nearest_atoms_of_the_slab": ["Cu 0.00 0.00 0.00", "Cu -2.53 0.00 -0.13", "Cu -1.27 -2.19 -0.13", "Cu -1.26 2.20 -0.13", "Cu -3.77 -2.18 -0.10", "Cu -3.77 2.18 -0.11", "Cu 2.55 0.00 -0.12", "Cu 1.28 -2.20 -0.12", "Cu 1.27 2.20 -0.12", "Cu -2.51 4.36 -0.10", "Cu -5.03 0.00 -0.10", "Cu -2.51 -4.36 -0.10"]}}, "as_the_other_functionals_relaxed_it": {"rev-vdW-DF2": {"lattice_longer_by_percent": 1.3, "bond_from_its_O_to_Cu_ang": 2.21}, "vdW-DF2": {"lattice_longer_by_percent": 5.4, "binding": "Its O is near enough to the surface's Cu for a long or partial bond.", "distance_from_its_O_to_Cu_ang": 2.52}}, "orbital_levels_from_the_vacuum_eV": {"about": "An empty level within 1.2 eV of the vacuum is left out.", "r²SCAN+rVV10": {"free_adsorbate": {"highest_filled": -7.95}}}, "runs_below": "They are those on the slab with its adsorbate, and any that ran out of memory. The references' had like inputs, and are left out with their warnings. The first steps were stopped after six on purpose, which our DFT code can call a failure.", "run_times": ["relaxations with a learned potential, and not DFT (73 atoms): 44 s on one shared H100.", "search for poses with the learned potential PET-MAD-S 1.6.0 and D3 (73 atoms): 1,021 s on 16 vCPUs (AMD EPYC).", "r²SCAN+rVV10 first steps from several poses in our DFT code, 3 runs (73 atoms): 466 to 900 s each on 8 vCPUs (AMD EPYC).", "r²SCAN+rVV10 relaxation in our DFT code, 4 runs (73 atoms): 88 to 401 s each on 8 vCPUs (AMD EPYC).", "r²SCAN+rVV10 single point in our DFT code, 2 runs (73 atoms): 391 to 761 s each on 16 vCPUs (Intel Xeon).", "rev-vdW-DF2 relaxation in our DFT code (73 atoms): 375 s on 8 vCPUs (AMD EPYC).", "rev-vdW-DF2 single point in our DFT code (73 atoms): 69 s on 16 vCPUs (AMD EPYC).", "vdW-DF2 relaxation in our DFT code (73 atoms): 571 s on 8 vCPUs (AMD EPYC).", "vdW-DF2 single point in our DFT code (73 atoms): 108 s on 16 vCPUs (AMD EPYC)."]}